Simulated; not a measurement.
{"formula": "AuAsTe4", "space_group": "C2/m", "property": "plasma frequency and Fermi velocity", "method": {"name": "r²SCAN+rVV10", "program": "The DFT code and BoltzTraP2 26.3.1", "known_error": "In our tests on 28 metals, its plasma frequencies missed the measured ones by 13% in the median and were mostly too high, most of all in the magnets Fe and FeSn, at 1.7 and 2.6 times the measured."}, "notes": ["BoltzTraP2 interpolated the bands from 2886 irreducible k-points. The sums over the Fermi surface are at 300 K, without spin–orbit coupling. The plasma frequency is Drude's, unscreened. All electrons are taken to have one mean free path λ, which isn't calculated. Correlations that make electrons heavier are left out."], "values": {"plasma_frequency_eV": 7.5, "rms_fermi_velocity_1e5_m_per_s": 11.2, "resistivity_times_mean_free_path_1e-16_ohm_m2": 10.3, "lowest_plasma_frequency_eV": 6.75, "highest_plasma_frequency_eV": 8.21, "resistivity_times_mean_free_path_along_best_axis_1e-16_ohm_m2": 8.72, "resistivity_times_mean_free_path_along_worst_axis_1e-16_ohm_m2": 12.4}, "structure": {"cell": {"a": 12.725, "b": 4.216, "c": 7.134, "beta": 123.71}, "sites": [["Au", "2a", 0, 0, 0], ["As", "2d", 0, 0.5, 0.5], ["Te", "4i", 0.1483, 0, 0.4748], ["Te", "4i", 0.352, 0, 0.013]], "relaxed_in": "r²SCAN+rVV10", "starting_structure": "a calculated one from the Alexandria database"}, "ground_state": {"method": "r²SCAN+rVV10", "program": "dft", "energy_above_hull_meV_per_atom": 46, "magnetic_order": "none"}, "notes_on_the_results": {"notes": ["The plasma frequency is 8.21 eV at 9° from a, 7.46 along b and 6.75 at 9° from the normal to the ab plane, with a root mean square of 7.50. On their own k-mesh, these sums have 0.45 states per eV and atom at the Fermi level.", "The resistivity times λ is 8.72 × 10⁻¹⁶ Ω m² at 9° from a, 10.3 along b and 12.4 at 9° from the normal to the ab plane, with a harmonic mean of 10.3."]}, "run_times": {"this_property": ["r²SCAN+rVV10 single point with band energies, 8 runs (6 atoms, 288 k-points): from 8 s (bands at 152 k-points) to 24 s (bands at 1,443 k-points) on 16 vCPUs (AMD EPYC), summing to 2.2 min.", "BoltzTraP2, band interpolation and Boltzmann transport, 4 runs (6 atoms, 5 bands): from 10 s (152 irreducible k-points) to 59 s (2,886 irreducible k-points) on 4 vCPUs (AMD EPYC), summing to 94 s.", "Together these used 42 vCPU-minutes."]}}